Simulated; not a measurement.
{"formula": "Sr3SnAs4", "space_group": "Pnma", "property": "point defect", "of": {"defect": "Te on As's site", "site": ["As", "4c", 0.0205, 0.25, 0.3897]}, "method": {"name": "r²SCAN+rVV10 supercell at one k-point, searched from several starting structures in PBEsol, corrected for its size, and set against HSE06's band edges", "program": "VASP 6.6.1, with our DFT code for the band edges and the permittivity, and pydefect 0.10.1 for the correction"}, "notes": ["Charges from +1 to −1 were calculated, in a supercell of 64 atoms whose images lie 13.1 Å apart. There, at one mean-value k-point, away from Γ, VASP relaxed 13 defect structures with PBEsol, and then, with r²SCAN+rVV10, the best at each charge that the defect held. A relaxation stops, often at its first step in the second functional, once it is predicted to gain under 4 meV more in the first or 8 meV in the second, and that gain is counted. One that runs out of steps may have up to 50 meV left. The size correction (after Kumagai and Oba) uses a static permittivity of 19 to 29 by axis. Of three sites it is on the one that is lowest at a charge of +1, by 0.44 and 0.85 eV in PBEsol. Its other charges were started only there, and on another site its levels may differ."], "caution": "Some of these results are doubtful; see the notes after them.", "values": {"host_band_gap_eV": 1.15, "stable_charges": [1, 0], "further_charges_may_be_stable": true, "transition_levels": [{"charges": "+1/0", "above_valence_band_eV": 0.99, "below_conduction_band_eV": 0.15, "kind": "probably a shallow donor"}], "formation_energy_with_fermi_level_at_valence_band_top_eV": {"+1": 0.33, "0": 1.32}, "formation_energy_with_fermi_level_in_mid_gap_eV": 0.9, "growth_for_these_energies": {"favours_the_defect": "most", "chemical_potentials_from_elements_at_0_K_eV": {"Te": -1.58, "As": -0.16}, "in_equilibrium_with": ["the phases into which the crystal would decompose, in its place", "solid Sr₃As₄ from the Materials Project", "solid SrAs₃ from the Materials Project", "solid SrTe from the Materials Project"]}, "unpaired_electrons": {"+1": 0, "0": 1}}, "structure": {"cell": {"a": 8.546, "b": 10.811, "c": 9.982}, "sites": [["Sr", "4c", 0.156, 0.25, 0.0903], ["Sr", "8d", 0.0514, 0.5536, 0.3102], ["Sn", "4c", 0.265, 0.25, 0.5425], ["As", "4c", 0.0205, 0.25, 0.3897], ["As", "4c", 0.1849, 0.25, 0.7879], ["As", "8d", 0.1304, 0.5327, 0.9603]], "relaxed_in": "r²SCAN+rVV10", "starting_structure": "a calculated one from the Alexandria database"}, "ground_state": {"method": "r²SCAN+rVV10", "program": "our DFT code", "energy_above_hull_meV_per_atom": 83, "magnetic_order": "none"}, "notes_on_the_results": {"notes": ["Aligned by the mean electrostatic potential, HSE06's valence-band top lies 0.16 eV below r²SCAN+rVV10's, and its conduction-band bottom 0.10 eV above r²SCAN+rVV10's, whose gap is 0.89 eV with the supercell's settings. These values leave out spin–orbit coupling, which hardly changes the ground state's gap. Unless it is said below, a deep level stays put while those edges move, so its depth changes by that edge's shift.", "At a charge of 0 the electron has a wide orbital made of the band's own states, so that electron's energy is counted from the conduction-band bottom, and moves with it from r²SCAN to HSE06.", "At a charge of +1, it has 1 Sn at 2.93 Å and 4 Sr at 3.30 to 3.47 Å, where As had 1 Sn at 2.59 Å and 4 Sr at 3.12 to 3.39 Å. At a charge of 0, with one unpaired electron and 50% of the atoms' spin on two Sn and four As, it has 1 Sn at 3.08 Å, 6 Sr at 3.30 to 3.69 Å and 1 As at 3.75 Å, where As had 1 Sn at 2.59 Å, 6 Sr at 3.12 to 3.72 Å and 1 As at 3.86 Å.", "These energies put the crystal 83 meV per atom above its competing phases of other formulas, so it is taken as level with them, which narrows the chemical potentials' range or fixes them.", "The following capture's numbers are only for information, and aren't settled, since a carrier has a wide orbital, which so small a cell confines. At a charge of 0 the defect can capture a hole from the valence-band top, which frees 0.99 eV. The atoms then move, by 3.4 amu^½ Å in mass-weighted distance, and give 0.14 eV to phonons, so the emission peaks at 0.86 eV. Of that relaxation, 0.04 eV is the correction for the cell's size, mostly for the ions' polarisation beyond it. The motion and its forces are only those within the cell. By the forces that set off that motion, the phonons' mean energy is 15 meV, and so the Huang–Rhys factor is 9.4. That makes the band 0.11 eV wide at half its height in the cold, and 0.20 eV at 300 K. The two states' parabolas cross 1.3 eV up, which is the classical barrier to capture without light. Any error in HSE06's gap passes into these energies.", "At a charge of −1 the extra electrons spread widely from each of the search's usual starting structures that settled in PBEsol, whose conduction band lies too low. So four distorted starting structures were relaxed again at a k-point where that band lies 0.17 eV higher. None gave a settled structure with those electrons localised in the gap. A DX centre isn't ruled out.", "These further numbers aren't settled. A state at a charge of −1 isn't counted, since a carrier is too loosely held for this method to be trusted on its energy. If it is counted, then by r²SCAN+rVV10's own states, at +1, 0 and −1, (0/−1) lies 0.12 eV below the conduction-band bottom. A carrier in a wide orbital is counted from its band edge there, and moves with it from r²SCAN to HSE06. The energy of so spread an electron depends on the cell. At its one k-point, the perfect crystal's lowest empty level lies 0.10 eV above the conduction-band bottom.", "No growth is in equilibrium with so unstable a crystal. Its own atoms' chemical potentials are on average 0.08 eV higher than those that are used, and one element's may be many times that, which would shift the formation energies, but not the levels. The supercell's shape and volume were held, and the strain around this Te reaches its images, so the formation energies may be too high or too low.", "The level (+1/0) is probably shallow, since nearly all of its depth is the correction for the cell's size. Only the nearest neighbours are listed, so longer bonds may be left out.", "The remaining notes are on the crystal's structure and ground state.", "At its size, the gap in r²SCAN+rVV10 is typically 20 to 40% too narrow, by our tests, and can be under half the real one."], "on_the_method": {"known_error": "Twenty donors' levels were 0.15 eV from measured ones on average, but the seven deeper than 0.1 eV were 0.4 off and the worst 1.4; formation energies were 0.5 eV off for Schottky and Frenkel pairs, nearly all in halides, and a like calculation of neutral oxygen vacancies was 0.8 eV off."}}, "run_times": {"this_property": ["Our DFT code, r²SCAN single point, 2 runs (32 atoms): 9 s (54 k-points) and 12 s (3×3×3 k-mesh) on 16 vCPUs (AMD EPYC).", "Our DFT code, r²SCAN single point with band energies, 4 runs (32 atoms, 36 k-points): from 17 s (bands at 4 k-points) to 43 s (bands at 22 k-points) on 16 vCPUs, summing to 2.0 min.", "Our DFT code, HSE06 single point with band energies (32 atoms, 8 k-points, bands at 5 k-points): 3.9 min on 32 vCPUs (AMD EPYC).", "Our DFT code, r²SCAN DFPT Γ-point phonons, permittivity and Born charges with their ground state (32 atoms, 36 k-points, 288-point k-mesh for the density and further k-points of its own for the field's response): 19 min on 32 vCPUs (Intel Xeon).", "pydefect, finite-size charge corrections, 14 runs: 1 to 2 s each on 4 vCPUs, summing to 24 s.", "Its runs, timed or not, include those on the perfect crystal, and any on an element, but not those behind its hull of competing phases."]}}